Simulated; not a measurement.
{"formula": "Cs4La3CeS8", "space_group": "R-3m", "property": "effective masses", "method": {"name": "r²SCAN+rVV10 without spin–orbit coupling or phonons, as the bare bands' conductivity masses, averaged over each edge's carriers at 300 K", "program": "The DFT code and BoltzTraP2 26.3.1", "known_error": "We have no test on magnets or on bands as narrow as its holes', whose masses depend strongly on the functional, and whose real carriers often hop as small polarons."}, "notes": ["A carrier's mass is the harmonic mean over directions.", "The distance to the next band is the least at one k-point, among the states within 0.1 eV of the edge.", "A density-of-states mass is that of one band with both spins which would hold as many carriers.", "The moments are held in their order, which a real crystal may have lost at 300 K. Another order, even of nearly the same energy, can halve or double a heavy mass.", "Values are capped at 50 mₑ. A heavier mass is only rough, and the interpolation's noise can make it far too light.", "The calculated cell is nearly 4 copies of a smaller one. That folds the bands, so the next band can be the same one, brought from another wavevector.", "The remaining notes are on the crystal's structure and ground state.", "r²SCAN leaves the 4f electron of trivalent Ce at the Fermi level, which can make an insulator a metal. A partly filled 4f shell has several states in r²SCAN, and a calculation can end in one that is up to 0.1 eV per atom above the lowest.", "Beside the open 4f shell of trivalent Ce, Eu or Yb, the gap in r²SCAN+rVV10 usually opens at the 4f levels, and was 4 to 8 times too narrow in our tests on five oxides.", "r²SCAN+rVV10 can choose the wrong magnetic order, or give one to a crystal that really has none."], "caution": "Some of these results are doubtful; see the notes after them.", "structure": {"cell": {"a": 8.595, "c": 24.093}, "sites": [["Cs", "3a", 0, 0, 0], ["Cs", "9e", 0.5, 0, 0], ["La", "9d", 0.5, 0, 0.5], ["Ce", "3b", 0, 0, 0.5], ["S", "6c", 0, 0, 0.2299], ["S", "18h", 0.1654, 0.8346, 0.5629]], "relaxed_in": "r²SCAN+rVV10", "starting_structure": "a calculated one from the Alexandria database"}, "values": {"electron_mass_mₑ": 0.64, "electron_masses_by_direction_mₑ": {"in the ab plane": 0.64, "along c": 0.66}, "electron_density_of_states_mass_mₑ": 1.0, "effective_density_of_conduction_states_at_300_K_per_cm3": 2.5e+19, "distance_to_the_next_conduction_band_of_its_spin_eV": 0.0, "distance_to_the_conduction_bottom_of_the_other_spin_eV": 0.03, "hole_mass_mₑ": "over 50", "hole_masses_by_direction_mₑ": {"in the ab plane": "over 50", "along c": "over 50"}, "hole_density_of_states_mass_mₑ": 15, "effective_density_of_valence_states_at_300_K_per_cm3": 1.5e+21, "distance_to_the_next_valence_band_of_its_spin_eV": 1.99, "distance_to_the_valence_top_of_the_other_spin_eV": 2.0}, "ground_state": {"method": "r²SCAN+rVV10", "program": "dft", "energy_above_hull_meV_per_atom": 2, "magnetic_order": "ferromagnetic", "kind_of_order_is_decided_in_this_method": false}, "notes_on_the_results": {"notes": ["Three bands of one spin meet at the conduction bottom, to within 5 meV.", "Holes: 1900 mₑ in the ab plane and 1100 along c, with a harmonic mean of 1500. Their density-of-states mass, that of one band with both spins which would hold as many carriers as all their valleys do, is 15.1 mₑ. At the edge's own wavevector, the next band of its spin lies 2.01 eV lower. Among the states within 0.1 eV of the edge, that vertical distance falls to about 1.99 eV. The other spin's edge lies about 2.00 eV lower.", "The gap of these bands, 0.75 eV, is well under HSE06's, 2.92, so their edges may be other states than the real ones, or have other shapes.", "The conduction band may be cerium's 4f, which r²SCAN misplaces.", "The remaining notes are on the crystal's structure and ground state.", "The magnetic order is undecided, since the lowest states are too close to rank with confidence. The spins lie 8.6 Å or more apart and hardly couple, so they would be paramagnetic at all but the lowest temperatures."]}, "run_times": {"this_property": ["r²SCAN+rVV10 single point with band energies, 6 runs (16 atoms, 108 k-points, spin-polarised): from 31 s (bands at 17 k-points) to 3.5 min (bands at 320 k-points) on 16 vCPUs, summing to 7.8 min.", "BoltzTraP2, band interpolation and Boltzmann transport (16 atoms, 10 bands, 275 irreducible k-points): 7 s on 4 vCPUs (AMD EPYC).", "Together these used 2.1 vCPU-hours."]}}